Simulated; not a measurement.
{"formula": "SrIrInSn", "space_group": "R3m", "property": "optical response and colour of a metal", "method": {"name": "r²SCAN", "program": "dft", "known_error": "In our tests on 21 metals, its reflectance near 633 nm missed the measured one by 4 percentage points in the median, but by 19 to 28 in copper, TiN and AuAl₂, and in an earlier test by 38 in VN."}, "notes": ["The spectrum is that of independent particles, without local fields or spin–orbit coupling. The free electrons' damping isn't calculated, but taken as 0.1 eV. The transitions between bands are smeared by 0.1 eV, and their lifetimes, which would smooth peaks and dips, are left out.", "A reflectance is a flat surface's at normal incidence, and the colour is that of its mirror reflection in daylight. They and ε are means over polarisations. The film is free-standing and has that mean ε, and the sunlight is AM1.5G. The sphere is far smaller than the wavelength, and a value for a range is a mean over photon energy. The dip is the lowest clear local minimum from 390 to 750 nm, and its place is only rough.", "The lowest plasmon is taken as the first energy at which ε₁ rises through zero with an ε₂ under 2, or under 5 if that zero is sharp. The strongest peak of energy loss can lie far higher. Over 8 eV ε₁ often grazes zero, so the plasmon can be many eV wide, and another zero could have counted. Its energy hasn't been tested against measurement."], "structure": {"cell": {"a": 4.57, "c": 17.328}, "sites": [["Sr", "3a", 0, 0, 0], ["Ir", "3a", 0, 0, 0.1837], ["In", "3a", 0, 0, 0.7915], ["Sn", "3a", 0, 0, 0.549]], "relaxed_in": "r²SCAN", "starting_structure": "a calculated one from the Alexandria database"}, "values": {"unscreened_plasma_energy_of_free_electrons_eV": 4.8, "least_unscreened_plasma_energy_over_polarisations_eV": 4.03, "polarisation_of_plasmon_and_onset": "across c", "lowest_plasmon_eV": 11.95, "interband_onset_eV": null, "reflectance_percent": {"450 nm": 39, "550 nm": 54, "633 nm": 54, "650 nm": 54}, "permittivity_at_633_nm": {"ε1": -3.5, "ε2": 14}, "dip_in_reflectance": {"wavelength_nm": 420, "reflectance_percent": 30}, "interband_ε2": {"0.5 eV": 11, "0.75 eV": 13, "1 eV": 19, "1.25 eV": 28, "1.5 eV": 18, "2 eV": 14, "3 eV": 5.9, "5 eV": 5.3}, "plasmonic_quality_−ε1/ε2_at_633_nm": 0.24, "colour_CIELAB": {"L*": 78, "a*": -5, "b*": 14, "C*": 15}, "sunlight_absorbed_by_an_opaque_piece_percent": 45, "daylight_through_a_10_nm_film_percent": 37, "width_of_hyperbolic_range_eV": 0.0, "absorption_of_a_small_sphere_in_water_um2_per_um3": {"400 to 700 nm": 27, "700 to 1350 nm": 7.3}, "mean_interband_ε2_from_800_to_2500_nm": 18}, "ground_state": {"method": "r²SCAN", "program": "dft", "energy_above_hull_meV_per_atom": 85, "magnetic_order": "none"}, "notes_on_the_results": {"notes": ["The free electrons' plasma energy is 4.80 eV (5.1 across c and 4.0 along c). The plasmon is given for light polarised across c, where the crystal conducts best. That polarisation's ε₁ first rises through zero at 0.97 eV, but with an ε₂ of 26 that is too damped to count as a plasmon. The lowest zero that is sharp, or has little loss, is the plasmon at 11.95 eV.", "Up to 8 eV, the mean ε₂ of the transitions between bands has local peaks of 28 at 1.2 eV, 7.4 at 3.5 eV and 8.0 at 5.8 eV. For light polarised across c, the ε₂ of the transitions between bands is already over 1 at 0.3 eV, the lowest energy that is looked at, so no onset is given. A clear window, in which it stays under 1 just above the plasmon, is looked for only where the plasmon lies under 5 eV.", "At 633 nm, by axis, ε is −5.9 + 15i across c and 1.4 + 13i along c. Depending on the polarisation, it reflects 58% across c and 45% along c, a contrast of 14 points by the unrounded values.", "Between 0.5 and 5 eV, a small sphere of it in water absorbs with its most prominent peak at 4.76 eV, where its cross-section for each volume is 64 μm² per μm³ and ε is −1.1 + 5.5i for the polarisation that absorbs most. The sphere's plasmon needs ε₁ near −3.5 and a small ε₂.", "From 1.33 eV to 2.03 eV, ε₁ is negative for one polarisation and positive for another, and that is the widest of several such stretches. But to count as hyperbolic it has to be larger in size than ε₂ in both, and no such range is 0.05 eV wide. Within that stretch it comes nearest at 1.76 eV, where ε is −9.0 + 16i across c and 4.1 + 11i along c."]}, "run_times": {"this_property": ["r²SCAN single point with independent-particle optics (4 atoms, 675 k-points, 68 bands, k·p interpolation between the k-points): 67 s on 4 vCPUs (Intel Xeon)."]}}